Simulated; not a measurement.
{"formula": "SrZnOsO5", "space_group": "P-1", "property": "magnetic ground state among collinear orders", "method": {"name": "r²SCAN", "program": "dft", "known_error": "On oxides and halides that come out as metals without a U in our tests, it told rightly whether a magnet has a net moment or is an antiferromagnet in 25 of 44, and gave moments to 32 of 38 that have no magnetic order. Its competing phases and elements may have used any of our builds. Put on one zero, their energies agreed within 0.13 meV per atom in nine of ten, but about one magnetic run in fifty ended in another state."}, "notes": ["The moments are spins alone, and a site's is that within a sphere whose radius is about 0.4 of its atom's shortest bond. That holds only a third to three quarters of a 4d or 5d ion's spin.", "A label such as Os2 counts that element's sites, in the structure's order.", "The values with spin–orbit coupling rest on a further run, with no atom moved and the spins started along c. All the others leave it out.", "Without a U, r²SCAN can turn an insulating oxide or halide with moments into a metal.", "The magnetic orders were compared without spin–orbit coupling, which is strong on Os, and can change which is lowest.", "r²SCAN can give a metal moments that are too large, or that the real one lacks, and can choose the wrong order."], "caution": "Some of these results are doubtful; see the notes after them.", "values": {"magnetic_order": "ferrimagnetic", "kind_of_order_is_decided_in_this_method": false, "net_moment_μB_per_formula_unit": 0.36, "magnetisation_T": 0.04, "site_moments_μB": {"Os2": -0.6, "Os1": 0.94, "O2": 0.09, "O4": -0.09, "O5": 0.07}, "spin_polarisation_at_fermi_level_percent": -30, "with_spin_orbit": {"sizes_of_spin_moments_μB": {"Os": {"from": 0.54, "to": 0.88}}, "net_spin_moment_μB_per_formula_unit": 0.36}, "without_it_on_the_same_k_points": {"sizes_of_spin_moments_μB": {"Os": {"from": 0.6, "to": 0.94}}, "net_spin_moment_μB_per_formula_unit": 0.36}, "list_of_orders_from_another_structure_or_filling": [{"order": "parallel spins", "energy_meV_per_magnetic_atom": 0}, {"order": "spins opposed in none of the Os–Os pairs at 3.68 Å and 1/4 at 5.75 Å", "energy_meV_per_magnetic_atom": 4.3}, {"order": "the ground state's order (spins opposed in all of the Os–Os pairs at 3.68 Å and none at 5.75 Å)", "energy_meV_per_magnetic_atom": 7.6}, {"order": "spins opposed in half of the Os–Os pairs at 3.68 Å and none at 5.75 Å", "energy_meV_per_magnetic_atom": 13.1}]}, "structure": {"cell": {"a": 5.593, "b": 5.852, "c": 7.342, "alpha": 105.96, "beta": 99.52, "gamma": 109.28}, "sites": [["Sr", "2i", 0.3486, 0.6837, 0.2136], ["Zn", "2i", 0.3122, 0.69, 0.735], ["Os", "1a", 0, 0, 0], ["Os", "1b", 0, 0, 0.5], ["O", "2i", 0.0675, 0.9513, 0.2496], ["O", "2i", 0.0741, 0.7001, 0.8962], ["O", "2i", 0.255, 0.3373, 0.5905], ["O", "2i", 0.2744, 0.8816, 0.569], ["O", "2i", 0.366, 0.2244, 0.0572]], "relaxed_in": "r²SCAN", "starting_structure": "a calculated one from the Alexandria database"}, "ground_state": {"method": "r²SCAN", "program": "dft", "energy_above_hull_meV_per_atom": 15}, "notes_on_the_results": {"notes": ["By their coarse meshes of k-points, the list's energies can be several meV off.", "The runs in the list of orders had another structure, spin state or filling of the orbitals than the ground state, so their energies don't measure the coupling of its spins.", "The polarisation is averaged over about 0.1 eV, and is negative since it favours the minority spin.", "The crystal's relaxation began in space group C2/c with 16 atoms in the primitive cell, and didn't keep that symmetry.", "The magnetic order is undecided, since the lowest states are too close to rank with confidence. One of them has a net moment of 2.0 μB per formula unit, and the values are for another. Spins are opposed in all of the Os1–Os2 pairs at 3.67 Å. The pairs that O bridges at over 140° are Os–O–Os at 3.67 Å (147°), all opposed.", "This is the lowest state found from 11 collinear starts. The list's distances and energies, per Os, are from rougher runs with fewer k-points, on the structure to which parallel spins first relaxed. With the two compared states relaxed and with the full k-points, this state lies 0.7 meV per Os below parallel spins. The list leaves out further states, from +14.5 up.", "Parallel spins gain 28 meV per Os by a distortion that changes the crystal's symmetry, to which an opposed order led, and the comparison allows for that."]}}